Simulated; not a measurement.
{"formula": "Sr3La3ScTe8", "space_group": "R-3m", "property": "band gap", "method": {"name": "HSE06, without phonons or spin–orbit coupling, but for the values that name the coupling", "program": "dft", "known_error": "In our tests HSE06 closed several narrow gaps, of up to 0.3 eV, and an optical one of 0.75 eV. A zero can also be false where the real crystal has a lower symmetry."}, "notes": ["The calculation keeps the crystal's symmetry, so it could miss a gap that needs orbitals or charges to order, or atoms to pair."], "structure": {"cell": {"a": 9.082, "c": 22.951}, "sites": [["Sr", "9d", 0.5, 0, 0.5], ["La", "9e", 0.5, 0, 0], ["Sc", "3a", 0, 0, 0], ["Te", "6c", 0, 0, 0.2509], ["Te", "18h", 0.157, 0.843, 0.0765]], "relaxed_in": "r²SCAN+rVV10", "starting_structure": "a calculated one from the Alexandria database"}, "values": {"band_gap_eV": 0.0, "band_gap_with_spin_orbit_eV": 0.0}, "ground_state": {"method": "r²SCAN+rVV10", "program": "dft", "energy_above_hull_meV_per_atom": 57, "band_gap_eV": 0.0, "band_gap_with_spin_orbit_eV": 0.0, "magnetic_order": "none"}, "notes_on_the_results": {"notes": ["When HSE06 is made self-consistent with spin–orbit coupling, there is still no gap.", "The remaining notes are on the crystal's structure and ground state.", "The ground state's Fermi level lies about 0.7 eV above a gap of about 1.3 eV, with 2 electrons between them for every 15 atoms."]}, "run_times": {"this_property": ["HSE06 single point with band energies (15 atoms, 3×3×3 k-mesh, bands at 7 k-points): 82 s on 16 vCPUs (Intel Xeon).", "r²SCAN+SOC single point with band energies (15 atoms, 4×4×4 k-mesh, with a search for the band edges over many further k-points): 3.0 min on 16 vCPUs (Intel Xeon).", "HSE06+SOC single point with band energies (15 atoms, 3×3×3 k-mesh, bands at 2 k-points): 26 min on 8 vCPUs (Intel Xeon).", "r²SCAN single point (15 atoms, 16 k-points): 12 s on 4 vCPUs (Intel Xeon).", "r²SCAN single point (15 atoms, 6×6×6 k-mesh): 11 s on 16 vCPUs (Intel Xeon).", "r²SCAN single point with band energies (15 atoms, 108 k-points, bands at 60 k-points): 37 s on 16 vCPUs (Intel Xeon).", "Together these used 4.8 vCPU-hours."]}}